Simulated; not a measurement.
{"formula": "Mg2In6Ga", "space_group": "C2/m", "property": "electric field gradients and quadrupole couplings", "method": {"name": "r²SCAN", "program": "dft", "known_error": "In our tests on 74 crystals, 83 quadrupole couplings of various elements lay typically 10% from the measured ones, and within 25% four times in five, though small ones can be far off."}, "notes": ["The gradients are for atoms at rest. Vzz is the tensor's principal value of largest size. A coupling is the size of eQVzz/h, for the isotope's tabulated quadrupole moment Q (Stone, IAEA, INDC(NDS)-0833, 2021). A site's number counts its element's sites in the structure's order.", "Spin–orbit coupling is left out, which can move the gradients at and beside In. In our tests it moved some heavy elements' by next to nothing, and Bi's in Bi₂Se₃ by over half."], "caution": "Some of these results are doubtful; see the notes after them.", "structure": {"cell": {"a": 10.267, "b": 4.473, "c": 9.795, "beta": 108.78}, "sites": [["Mg", "4i", 0.3486, 0, 0.7906], ["In", "4i", 0.0095, 0, 0.6765], ["In", "4i", 0.3256, 0, 0.107], ["In", "4i", 0.3276, 0, 0.4436], ["Ga", "2a", 0, 0, 0]], "relaxed_in": "r²SCAN", "starting_structure": "a calculated one from the Alexandria database"}, "values": {"sites": {"Mg": {"Vzz_1e21_V_per_m2": -0.15, "asymmetry": 0.07, "isotope": "25Mg", "quadrupole_coupling_size_MHz": 0.736, "highest_NQR_line_MHz": 0.22}, "In1": {"Vzz_1e21_V_per_m2": 3.12, "asymmetry": 0.39, "isotope": "115In", "quadrupole_coupling_size_MHz": 58.2, "highest_NQR_line_MHz": 9.57}, "In2": {"Vzz_1e21_V_per_m2": 1.05, "asymmetry": 0.56, "isotope": "115In", "quadrupole_coupling_size_MHz": 19.6, "highest_NQR_line_MHz": 3.18}, "In3": {"Vzz_1e21_V_per_m2": 2.2, "asymmetry": 0.02, "isotope": "115In", "quadrupole_coupling_size_MHz": 41.1, "highest_NQR_line_MHz": 6.85}, "Ga": {"Vzz_1e21_V_per_m2": 3.47, "asymmetry": 0.21, "Vzz_axis": "at 89° to its shortest bond (to Mg)", "isotope": "69Ga", "quadrupole_coupling_size_MHz": 14.3, "highest_NQR_line_MHz": 7.22}}}, "ground_state": {"method": "r²SCAN", "program": "dft", "energy_above_hull_meV_per_atom": 49, "magnetic_order": "none"}, "notes_on_the_results": {"notes": ["By Löwdin's projections, Ga's p orbital along the axis of Vzz holds 0.58 electrons, and the two across it 0.78 each on average. These counts move charge from anions to cations, so they compare only between sites with like neighbours, and to about 0.03 electron. In our tests an imbalance of under 0.2 electron followed the gradient poorly.", "At Mg, In1, In2 and In3, a coarser mesh of k-points may change the gradient by up to a quarter, or by 0.04 × 10²¹ V/m² where it is small."]}, "run_times": {"this_property": ["r²SCAN single point with electric field gradients, 2 runs (9 atoms): 18 s (960 k-points) and 31 s (1,944 k-points) on 16 vCPUs (AMD EPYC).", "r²SCAN single point (9 atoms, 480 k-points): 14 s on 16 vCPUs (AMD EPYC).", "Together these used 17 vCPU-minutes."]}}